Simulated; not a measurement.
{"formula": "Y2SnSi", "space_group": "P2_1/m", "property": "relaxed structure and formation energy", "method": {"name": "r²SCAN", "program": "dft", "known_error": "On alloys and other crystals with few anions or none in our tests, it missed measured formation enthalpies by 0.05 eV per atom and volumes by 1.5% on average. Its competing phases and elements may have used any of our builds. Put on one zero, their energies agreed within 0.13 meV per atom in nine of ten, but about one magnetic run in fifty ended in another state."}, "notes": ["A learned potential took the relaxation's first steps, and DFT finished it. No distortion of lower symmetry was looked for, except any that an order of spins or orbitals brings, so the crystal may be unstable against one.", "The values with spin–orbit coupling rest on a further run, with no atom moved. All the others leave it out.", "The hull is built from a list of measured and predicted phases of these elements, in the same method. Most of those were relaxed by a learned potential and then loosely by DFT, which in a few left the potential's cell as it was.", "In our tests the cohesive energies of 22 transition metals missed by 0.4 eV per atom on average, and a compound carries its elements' errors in proportion.", "The states at the Fermi level are averaged over about 0.1 eV.", "A label such as Y1 counts that element's sites, in the structure's order.", "The formation energy is relative to hcp Y (ferromagnetic in r²SCAN, unlike the real metal; the moments lower that metal by about 40 meV per Y atom), grey Sn and diamond Si.", "Our list of phases has no other structure of this formula, so none was compared.", "r²SCAN puts grey tin, the reference for Sn, about 0.1 eV per atom too far below white tin, the metal (against the real difference in Mehl et al., arXiv:2010.07168). So a metal's formation energy can be about 0.1 eV too high for each Sn atom, as our fit to measured intermetallics also finds, with a wide scatter. That changes its energy above the hull only where elemental Sn is a competing phase."], "values": {"formation_energy_eV_per_atom": -0.833, "energy_above_hull_meV_per_atom": 44, "cohesive_energy_eV_per_atom": 4.87, "band_gap_eV": 0.0, "states_at_fermi_level_per_eV_per_atom": 0.46, "unenhanced_sommerfeld_coefficient_mJ_per_K2_per_mol_of_atoms": 1.09, "density_g_per_cm3": 5.46, "volume_Å3_per_atom": 24.66, "magnetic_order": "none", "formation_energy_with_spin_orbit_eV_per_atom": -0.834, "band_gap_with_spin_orbit_eV": 0.0, "states_at_fermi_level_with_spin_orbit_per_eV_per_atom": 0.47, "dimensions_of_bonding": 3, "is_polar": false, "nearest_neighbours_Å": {"Sn–Si": 2.78, "Y–Si": 2.97}, "neighbours": {"Y1": "3 Si (2 at 2.97 and 1 at 3.38 Å), 4 Sn (1 at 3.09, 2 at 3.13 and 1 at 3.24 Å) and 2 Y at 3.62 Å", "Y2": "4 Si (3 at 2.98 and 1 at 3.45 Å), 3 Sn (2 at 3.13 and 1 at 3.25 Å) and 6 Y (2 at 3.72, 2 at 3.75 and 2 at 3.85 Å)", "Sn": "2 Si at 2.78 Å (93° apart) and 7 Y at 3.09 to 3.25 Å", "Si": "2 Sn at 2.78 Å and 7 Y (5 at 2.97 to 2.98 and 2 at 3.38 to 3.45 Å)"}, "lowest_mixture_of_other_formulas": [{"formula": "YSi", "space_group": "Cmcm", "share_of_atoms": 0.5, "formation_energy_eV_per_atom": -0.9, "structure_is_from": "the Materials Project"}, {"formula": "YSn", "space_group": "Cmcm", "share_of_atoms": 0.5, "formation_energy_eV_per_atom": -0.853, "structure_is_by_analogy": true}], "energy_above_that_mixture_meV_per_atom": 44}, "structure": {"cell": {"a": 5.967, "b": 4.041, "c": 8.592, "beta": 107.78}, "sites": [["Y", "2e", 0.1916, 0.25, 0.4201], ["Y", "2e", 0.7252, 0.25, 0.9402], ["Sn", "2e", 0.622, 0.25, 0.2908], ["Si", "2e", 0.118, 0.25, 0.7945]], "relaxed_in": "r²SCAN", "before_relaxation": {"source": "a calculated one from the Alexandria database", "space_group": "P2_1/m", "cell": {"a": 5.975, "b": 4.053, "c": 8.581, "beta": 107.71}, "sites": [["Y", "2e", 0.1892, 0.25, 0.4192], ["Y", "2e", 0.7257, 0.25, 0.941], ["Sn", "2e", 0.62, 0.25, 0.291], ["Si", "2e", 0.1175, 0.25, 0.7946]]}}, "notes_on_the_results": {"notes": ["No lower state came from starting with parallel or opposed spins."]}, "run_times": {"relaxation_and_ground_state": ["The learned potential PET-MAD, first guess at the structure, which DFT may not use (8 atoms): 15 s on 4 vCPUs (AMD EPYC).", "r²SCAN single point, 10 runs (8 atoms): from 8 s (200 k-points, light settings) to 25 s (168 k-points, spin-polarised, light settings) on 4 vCPUs (AMD EPYC), summing to 3.1 min.", "r²SCAN single point, 3 runs: from 11 s (8 atoms, 420 k-points) to 11 s (16 atoms, 100 k-points, spin-polarised, light settings) on 16 vCPUs (AMD EPYC), summing to 33 s.", "r²SCAN relaxation (8 atoms, 200 k-points, 5 steps): 10 s on 16 vCPUs (AMD EPYC).", "r²SCAN single point with band energies (8 atoms, 240 k-points, bands at 317 k-points): 10 s on 16 vCPUs (AMD EPYC).", "r²SCAN single point with density of states (8 atoms, 96 k-points, 768-point k-mesh for the density of states): 12 s on 16 vCPUs (AMD EPYC).", "r²SCAN+SOC single point with density of states (8 atoms, 96 k-points, 768-point k-mesh for the density of states): 31 s on 16 vCPUs (AMD EPYC).", "Together these used 39 vCPU-minutes."]}}